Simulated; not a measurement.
{"formula": "La2NiO4", "space_group": "I4/mmm", "property": "core-level shift in X-ray photoemission", "of": {"line": "O 1s", "reference": "IrO₂, in space group 136"}, "method": {"name": "r²SCAN without a U or spin–orbit coupling, with a core electron taken out of one atom in a supercell of 84 atoms, and the valence electrons relaxed (ΔSCF). Our own script subtracts the reference crystal's result", "program": "VASP 6.6.1, with our DFT code and pydefect 0.10.1 for a charged supercell's images", "known_error": "Our only tests on magnets were ten lines of Fe, Co, Ni, NiO, Co₃Sn₂S₂, CuBi₂O₄ and VN (to which r²SCAN gives moments), of which divalent Cu's lay 1.5 eV below the measured one, and the others from 0.7 below to 0.4 above, while in ionic oxides without moments most lines were about 1 eV too high."}, "notes": ["The spins were started in the crystal's antiferromagnetic order, but without its U. The reference, IrO₂, is calculated with no moments allowed, so any shift includes what the moments themselves do.", "The hole leaves the supercell charged. The screening part includes a correction of +0.37 eV for its periodic images, with the electrons' permittivity of 5.3 to 5.8 that our DFT code gives in PBEsol+U.", "Counted from the valence band's top, as the known error's measurements of such crystals are too, a shift tells as much of that top as of the atom's charge. Counted from the Fermi level, as most spectra are, the line would lie higher by up to that top's real distance from the conduction band. The top is r²SCAN's, whose error differs between kinds of state, so a small shift between two crystals with unlike tops may be the functional's.", "The sites of O are numbered as the structure lists them, and a value without a site is the mean over its atoms.", "A positive shift is a higher binding energy than the reference's. The initial-state part is from the level's depth in the ground state, and the screening part is positive where the hole is screened less well than in the reference. Satellites, vibrations and surfaces are left out.", "The level's depth is from the crystal's own cell, and the screening part from two runs of the supercell with the same settings, with the hole and without. There the hole's atom is a species of its own, and the others may have softer PAW files.", "The reference was calculated at its measured structure.", "The remaining notes are on the crystal's structure and ground state.", "A measured crystal that otherwise matches it is reported with a distortion to a lower symmetry, which the calculated one lacks.", "A real form can lie above another if it is made at high pressure or temperature. DFT can also misrank two forms, as r²SCAN puts rutile above anatase, and hcp Co above bcc.", "In our tests on oxides of divalent Mn or Ni, the gap in r²SCAN with a U was mostly too narrow, by up to 1.8 eV.", "r²SCAN+U can choose the wrong magnetic order, or give one to a crystal that really has none."], "caution": "The crystal's structure or ground state is in some doubt; see the notes after the results.", "values": {"binding_energy_from_the_valence_band_top_eV": 529.27, "binding_energy_shift_eV": -0.73, "initial_state_part_eV": -1.82, "screening_part_eV": 1.09, "binding_energy_from_the_valence_band_top_by_site_eV": {"O1": 529.33, "O2": 529.2}, "binding_energy_shift_by_site_eV": {"O1": -0.67, "O2": -0.8}, "initial_state_part_by_site_eV": {"O1": -1.87, "O2": -1.77}, "screening_part_by_site_eV": {"O1": 1.2, "O2": 0.97}, "counted_from": "the valence band's top", "reference_counted_from": "the Fermi level"}, "structure": {"cell": {"a": 3.887, "c": 12.508}, "sites": [["La", "4e", 0, 0, 0.3637], ["Ni", "2a", 0, 0, 0], ["O", "4c", 0, 0.5, 0], ["O", "4e", 0, 0, 0.1775]], "relaxed_in": "r²SCAN+U (U = 2.4 eV on Ni)", "starting_structure": "a calculated one from the Materials Project"}, "ground_state": {"method": "r²SCAN+U", "program": "our DFT code", "energy_above_hull_meV_per_atom": 16, "magnetic_order": "antiferromagnetic"}, "notes_on_the_results": {"notes": ["The remaining notes are on the crystal's structure and ground state.", "Another structure of this formula, a measured one (COD 1006044) in space group Cmce, lies 6 meV per atom below the crystal."]}, "run_times": {"this_property": ["Our DFT code, PBEsol+U DFPT permittivity and Born charges with their ground state (14 atoms, 120 k-points, further k-points of its own for the field's response, spin-polarised): 34 s on 16 vCPUs (AMD EPYC).", "pydefect, image-charge correction: 2 s on 4 vCPUs (Intel Xeon).", "Its runs, timed or not, include those on its reference."]}}